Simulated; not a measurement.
{"formula": "Rb2AuTaS4", "space_group": "Fddd", "property": "refractive index and optical absorption", "method": {"name": "r²SCAN+rVV10 by independent particles, moved to HSE06's gap, without excitons, local fields, phonons or spin–orbit coupling", "program": "dft", "known_error": "In our tests on 54 crystals with direct gaps over 1.2 eV, it missed the refractive index measured below the gap by 3% on average, while Abbe numbers were about a quarter too high, and absorption near the edge was often only half the measured."}, "notes": ["If p, d or f levels of Au form a band edge, spin–orbit coupling mixes them, which can brighten a weak or forbidden transition, though not one that parity forbids, and can shrink the spread between polarisations.", "The onsets share the error of HSE06's gap. In our tests on 150 semiconductors to which it gave 1 to 4 eV, HSE06 missed the measured gap by 0.3 eV on average, and was up to about 1 eV too narrow in ionic ones.", "Coordinates of k are in the reciprocal axes of the conventional cell.", "The remaining notes are on the crystal's structure and ground state.", "The gap in r²SCAN+rVV10 is typically 20 to 30% too narrow, by our tests."], "caution": "Some of these results are doubtful; see the notes after them.", "values": {"refractive_index_at_long_wavelengths": 2.22, "electronic_permittivity": 4.94, "refractive_index_at_589_nm": 2.37, "refractive_index_at_589_nm_by_polarisation": {"along a": 2.47, "along b": 2.33, "along c": 2.31}, "birefringence_at_long_wavelengths": 0.151, "birefringence_at_589_nm": 0.161, "abbe_number": 9.4, "onset_of_direct_absorption_at_1_per_μm_eV": 2.93, "onset_above_band_gap_eV": 0.2, "onset_of_direct_absorption_at_10_per_μm_eV": 3.4, "direct_absorption_at_589_nm_per_μm": 0, "efficiency_of_an_ideal_solar_cell_0.5_μm_thick_by_direct_absorption_percent": 4.9}, "structure": {"origin_choice": 2, "cell": {"a": 5.78, "b": 13.448, "c": 23.487}, "sites": [["Rb", "16g", 0.125, 0.125, 0.3017], ["Au", "8a", 0.125, 0.125, 0.125], ["Ta", "8b", 0.125, 0.125, 0.625], ["S", "32h", 0.0962, 0.2727, 0.8185]], "relaxed_in": "r²SCAN+rVV10", "starting_structure": "a calculated one from the Alexandria database"}, "ground_state": {"method": "r²SCAN+rVV10", "program": "dft", "energy_above_hull_meV_per_atom": 41, "magnetic_order": "none"}, "notes_on_the_results": {"notes": ["Every transition is moved up by 0.61 eV, which makes the least direct gap 2.93 eV, as in HSE06. The band gap in HSE06 is 2.73 eV, and without phonons nothing is absorbed between the two.", "The transition across r²SCAN+rVV10's least direct gap, at a point near k = (0.53, 0.05, 0.01), is weak: its Kane energy 2|p|²/m is 0.51 eV, as a mean over polarisations (0.00 along a, 1.5 along b and 0.00 along c). The first transition at that point whose mean Kane energy is 1 eV or more lies 1.64 eV higher.", "Some polarisation reaches 1 per μm at 2.93 eV, and at 3.27 eV all of them do, a spread of 0.34 eV. By axis, it is first reached at 3.27 eV along a, 2.93 eV along b and 3.22 eV along c.", "Up to 10 eV, the mean ε₂, smoothed by 0.1 eV, has peaks of 5.8 at 4.4 eV, 5.9 at 6.2 eV and 4.7 at 8.6 eV.", "Sunlight (AM1.5G) offers 3.7 mA/cm² above the band gap of 2.73 eV, of which a film 500 nm thick on a mirror, with no reflection at its front, absorbs 2.2 by direct transitions. With only the radiative loss of a perfect absorber with that gap, a film's efficiency would be 4.9%.", "Spin–orbit coupling, which is left out, narrows the least direct gap by 0.05 eV, and may move the onsets by as much."]}, "run_times": {"this_property": ["HSE06 single point with band energies (16 atoms, 30 k-points, bands at 6 k-points): 28 s on 32 vCPUs (Intel Xeon).", "r²SCAN+rVV10 single point with independent-particle optics (16 atoms, 48 k-points, 24-point k-mesh for the optics, 165 bands, k·p interpolation between the k-points): 2.0 min on 4 vCPUs (Intel Xeon).", "r²SCAN+rVV10 single point with independent-particle optics (16 atoms, 48 k-points, 1 k-point for the optics, 40 empty bands): 62 s on 4 vCPUs (Intel Xeon).", "Together these used 27 vCPU-minutes."]}}